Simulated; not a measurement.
{"material": "amorphous Ge₆₁Al₃₃Ti₆ oxide", "family": "optical oxide films and glasses", "design": {"base": "Ge", "second": "Al", "second_percent": 33, "third": "Ti", "third_percent": 6, "fourth": null, "fourth_percent": 0}, "nominal_atomic_percent": {"Al": 11.64, "Ge": 21.52, "O": 64.73, "Ti": 2.12}, "method": "One cell of this glass, which learned potentials quenched from the melt and DFT then relaxed. One cell's values scatter about the glass's. Springs kept the hot anions from pairing. So fast a quench leaves more disorder than a real glass has, and the composition may really crystallise or unmix. VASP then calculated the cells in r²SCAN+rVV10 at one k-point, without spin. A cell counts as relaxed if no force is over 0.15 eV/Å. A learned potential proposes how the ions follow a strain or a field, and directions in which it slides are pinned. That can leave one cell's modulus a fifth too high. The moduli are Voigt's averages, an upper bound. Neighbours are counted within 1.32 times the cation's usual distance to its three nearest anions, and their means are over the cations. The mean bond length averages each kind of bond's median. The formation energy is from the elements' crystals and molecules, whose runs had their own cutoff and k-meshes, with no correction. The electrons' responses are plain r²SCAN's. The spectrum is of independent electrons on a finer mesh, with the empty bands raised by HSE06's shift. Tauc's line is fitted where α is 30,000 to 200,000 per cm, and no gap is given where it ends well below the cells' lowest transitions. The index is at 633 nm, from ε∞ in a finite field, with that spectrum's dispersion.", "check_against_measurements": {"summary": "Against measurements on dense films and bulk glasses of oxides and oxynitrides, this method's mean error, and its root-mean-square error in a change, were: density 1% low and 5% (45 cases); Young's modulus 18% low and 21% (29 cases); index 1% high and 3% (34 cases); dielectric constant κ 3% low and 37% (76 cases); Tauc gap 13% low and 23% (31 cases, and 1 with no value). Over amorphous materials of all sorts, they were 1% high and 2% for 50 bond lengths, and 1% high and 13% for 53 coordination numbers. No formation energy or thermal conductivity was compared.", "properties": {"density": {"bar": "met", "least_change_taken_as_resolved": "12%"}, "Young's modulus": {"bar": "missed, with an error in a change of 21% (23% among films), against a bar of 11% and 64% for predicting no change", "least_change_taken_as_resolved": "26%"}, "refractive index": {"bar": "missed, with an error in a change of 4.1% among films, against a bar of 3.5% and 19% for predicting no change", "least_change_taken_as_resolved": "7%"}, "dielectric constant κ": {"bar": "missed, with an error in a change of 37% (45% among films), against a bar of 15% and 90% for predicting no change", "least_change_taken_as_resolved": "57%"}, "Tauc gap": {"bar": "missed, with an error in a change of 23%, against a bar of 9% and 39% for predicting no change", "least_change_taken_as_resolved": "26%"}, "mean bond length": {"bar": "missed, with an error in a change of 2.7% among films, against a bar of 2% and 22% for predicting no change", "least_change_taken_as_resolved": "4%"}, "mean coordination number": {"bar": "missed, with an error in a change of 13% (15% among films), against a bar of 10% and 69% for predicting no change", "least_change_taken_as_resolved": "17%"}}}, "atoms_in_the_cell": {"Al": 12, "Ge": 22, "O": 66, "Ti": 2}, "density_g_per_cm3": 3.754, "youngs_modulus_gpa": 82.159, "mean_coordination": 4.306, "mean_bond_length_angstrom": 1.787, "formation_energy_ev_per_atom": -2.232, "static_dielectric_constant": 7.788, "refractive_index": 1.718, "tauc_gap_ev": 4.505, "bulk_modulus_gpa": 57.802, "shear_modulus_gpa": 32.523, "electronic_dielectric_constant": 2.886, "hse06_gap_between_levels_at_gamma_ev": 4.55, "failures": [], "structure_from_the_learned_potential": {"cubic_cell_side_angstrom": 11.101, "positions_angstrom": {"Al": [[2.64, 5.391, 10.057], [1.044, 10.548, 3.794], [5.505, 3.127, 1.186], [5.982, 5.231, 3.009], [9.557, 9.509, 2.155], [5.51, 6.168, 10.928], [10.054, 4.022, 3.658], [0.247, 1.444, 0.27], [8.549, 1.651, 2.055], [4.426, 1.494, 6.235], [3.869, 8.319, 10.967], [9.728, 9.476, 5.179]], "Ge": [[2.561, 2.194, 2.236], [6.622, 10.698, 2.454], [7.7, 7.721, 3.575], [7.042, 9.141, 0.024], [6.225, 5.545, 7.853], [0.6, 4.417, 0.98], [10.6, 7.801, 7.631], [1.327, 9.563, 0.896], [8.157, 5.611, 5.571], [4.418, 9.974, 4.392], [0.803, 5.122, 7.353], [10.215, 1.55, 5.509], [4.472, 6.897, 5.32], [1.838, 3.073, 4.991], [7.42, 2.172, 10.343], [8.45, 10.596, 8.731], [9.985, 8.514, 10.357], [2.397, 9.723, 8.37], [0.113, 0.864, 8.207], [4.599, 3.019, 8.863], [10.059, 3.564, 9.426], [2.013, 8.697, 5.797]], "O": [[7.674, 7.283, 5.259], [3.436, 9.31, 9.626], [4.032, 2.186, 1.372], [4.232, 1.603, 7.963], [7.352, 6.313, 2.648], [6.905, 8.943, 2.627], [2.652, 9.758, 4.322], [2.877, 8.893, 1.179], [0.038, 2.794, 4.519], [9.645, 5.103, 4.924], [1.831, 4.35, 6.17], [9.535, 8.876, 6.838], [3.851, 6.623, 10.457], [5.704, 2.658, 10.255], [8.073, 10.231, 5.122], [1.149, 8.566, 7.698], [0.401, 8.299, 0.08], [8.726, 2.954, 3.267], [5.479, 3.974, 7.696], [8.815, 8.637, 0.661], [7.223, 2.356, 0.988], [9.9, 1.849, 1.012], [6.426, 5.911, 9.518], [6.007, 2.151, 5.685], [1.324, 2.719, 0.957], [5.116, 11.024, 5.632], [4.678, 5.872, 3.969], [5.127, 8.441, 4.769], [2.724, 7.131, 5.587], [8.592, 10.936, 2.121], [1.88, 5.41, 0.513], [7.887, 5.477, 7.276], [0.43, 1.713, 6.698], [2.386, 3.532, 3.381], [1.168, 0.003, 0.172], [8.504, 1.85, 5.647], [5.845, 3.428, 2.96], [1.592, 0.125, 8.646], [6.99, 1.096, 3.342], [10.506, 4.5, 10.782], [3.103, 9.727, 6.782], [9.35, 8.506, 3.592], [9.642, 0.396, 7.628], [1.647, 5.772, 8.689], [8.341, 3.33, 9.412], [9.947, 7.246, 9.17], [5.695, 7.982, 0.204], [1.781, 0.802, 2.923], [5.18, 6.598, 6.899], [8.085, 0.634, 10.039], [10.55, 0.06, 4.599], [4.877, 10.645, 2.878], [11.0, 1.975, 9.618], [10.58, 4.054, 7.861], [3.386, 3.862, 9.714], [5.551, 4.971, 1.109], [10.916, 4.812, 2.425], [0.481, 9.089, 5.033], [10.043, 10.033, 9.519], [7.151, 11.018, 7.589], [6.375, 10.604, 0.674], [7.59, 9.122, 9.471], [11.03, 6.464, 6.63], [0.243, 9.744, 2.34], [6.951, 4.636, 4.741], [2.943, 1.821, 5.411]], "Ti": [[7.101, 0.362, 5.88], [6.981, 2.811, 4.277]]}}, "structure_relaxed_by_dft": {"cubic_cell_side_angstrom": 11.077, "positions_angstrom": {"Al": [[2.636, 5.39, 10.038], [1.032, 10.511, 3.797], [5.491, 3.104, 1.178], [5.958, 5.206, 2.998], [9.54, 9.492, 2.155], [5.508, 6.152, 10.918], [10.029, 4.014, 3.653], [0.25, 1.462, 0.268], [8.528, 1.65, 2.06], [4.404, 1.47, 6.232], [3.883, 8.305, 10.957], [9.695, 9.449, 5.171]], "Ge": [[2.556, 2.18, 2.238], [6.596, 10.677, 2.44], [7.667, 7.704, 3.568], [7.048, 9.133, 0.008], [6.211, 5.512, 7.854], [0.602, 4.439, 0.994], [10.568, 7.805, 7.624], [1.363, 9.565, 0.904], [8.134, 5.594, 5.573], [4.39, 9.938, 4.378], [0.805, 5.136, 7.32], [10.171, 1.54, 5.514], [4.456, 6.864, 5.311], [1.806, 3.034, 4.994], [7.414, 2.149, 10.319], [8.464, 10.563, 8.671], [10.004, 8.498, 10.335], [2.413, 9.727, 8.359], [0.146, 0.904, 8.182], [4.567, 2.99, 8.863], [10.032, 3.593, 9.407], [1.992, 8.659, 5.804]], "O": [[7.66, 7.273, 5.261], [3.437, 9.311, 9.63], [4.021, 2.16, 1.358], [4.215, 1.568, 7.96], [7.329, 6.292, 2.636], [6.883, 8.92, 2.6], [2.628, 9.714, 4.316], [2.91, 8.884, 1.208], [0.016, 2.769, 4.487], [9.625, 5.062, 4.948], [1.823, 4.348, 6.137], [9.486, 8.888, 6.847], [3.855, 6.613, 10.438], [5.693, 2.643, 10.242], [8.045, 10.202, 5.081], [1.14, 8.58, 7.689], [0.465, 8.301, 0.045], [8.691, 2.964, 3.255], [5.441, 3.95, 7.686], [8.824, 8.635, 0.655], [7.205, 2.335, 0.988], [9.87, 1.849, 1.004], [6.429, 5.869, 9.518], [5.975, 2.14, 5.677], [1.315, 2.732, 0.967], [5.097, 10.989, 5.619], [4.644, 5.857, 3.939], [5.12, 8.411, 4.759], [2.711, 7.091, 5.612], [8.568, 10.914, 2.119], [1.887, 5.429, 0.523], [7.878, 5.443, 7.281], [0.448, 1.756, 6.664], [2.382, 3.514, 3.392], [1.168, 0.02, 0.163], [8.455, 1.849, 5.633], [5.821, 3.406, 2.955], [1.63, 0.172, 8.618], [6.969, 1.094, 3.343], [10.476, 4.527, 10.77], [3.113, 9.695, 6.766], [9.327, 8.481, 3.584], [9.656, 0.43, 7.578], [1.66, 5.776, 8.659], [8.315, 3.33, 9.389], [9.939, 7.21, 9.163], [5.706, 7.965, 0.194], [1.773, 0.781, 2.917], [5.186, 6.576, 6.887], [8.104, 0.623, 9.995], [10.518, 0.051, 4.601], [4.853, 10.629, 2.871], [10.99, 2.005, 9.598], [10.554, 4.069, 7.832], [3.356, 3.841, 9.717], [5.534, 4.947, 1.111], [10.875, 4.834, 2.431], [0.461, 9.059, 5.033], [10.057, 10.007, 9.46], [7.142, 10.995, 7.56], [6.355, 10.592, 0.654], [7.596, 9.096, 9.431], [11.017, 6.489, 6.593], [0.244, 9.718, 2.332], [6.912, 4.634, 4.732], [2.919, 1.781, 5.409]], "Ti": [[7.068, 0.348, 5.851], [6.957, 2.805, 4.278]]}}, "run_times": ["melt and quench on the learned potential PET-MAD-S 1.6 (with VASP's single points, to correct its pressure), 6 runs (102 atoms): 7,479 to 16,207 s each on 4 vCPUs (AMD EPYC).", "r²SCAN+rVV10 relaxation in VASP, 6 runs (102 atoms): 434 to 2,435 s each on 16 vCPUs (AMD EPYC, Intel Xeon).", "r²SCAN response to a field in VASP, 4 runs (102 atoms): 2,244 to 3,577 s each on 16 vCPUs (AMD EPYC).", "r²SCAN response to a field in VASP (again, by damped steps, as the Born charges had missed their sum rule), 2 runs (102 atoms): 2,598 to 3,592 s each on 16 vCPUs (AMD EPYC, Intel Xeon).", "r²SCAN+rVV10 force constants in VASP, 4 runs (102 atoms): 838 to 1,470 s each on 16 vCPUs (AMD EPYC, Intel Xeon).", "r²SCAN+rVV10 elastic constants in VASP, 6 runs (102 atoms): 1,617 to 2,805 s each on 16 vCPUs (AMD EPYC, Intel Xeon).", "HSE06 levels in VASP, 4 runs (102 atoms): 234 to 455 s each on 16 vCPUs (AMD EPYC, Intel Xeon).", "r²SCAN optical spectrum in VASP, 4 runs (102 atoms): 856 to 1,177 s each on 16 vCPUs (AMD EPYC)."]}